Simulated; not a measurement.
{"formula": "Ag5Mg3F12", "space_group": "P-62m", "property": "electric field gradients and quadrupole couplings", "method": {"name": "r²SCAN", "program": "dft", "known_error": "In our tests on 74 crystals, none a known magnet or with a U, 83 quadrupole couplings lay typically 10% from the measured ones, but small ones can be far off, and in four salts with nearly degenerate d orbitals Fe's Mössbauer splittings were mostly 1.6 to 3 times too large."}, "notes": ["The gradients are for atoms at rest. Vzz is the tensor's principal value of largest size. A coupling is the size of eQVzz/h, for the isotope's tabulated quadrupole moment Q (Stone, IAEA, INDC(NDS)-0833, 2021). A site's number counts its element's sites in the structure's order.", "The gradients are those of the magnetic state, whose order, uneven filling of the orbitals or slight distortion can give a site a gradient or an asymmetry that the structure's symmetry forbids. Where it makes a site's atoms differ, the largest is given. An NQR line leaves out the hyperfine field of that order, which would split it.", "The remaining notes are on the crystal's structure and ground state.", "Without a U, r²SCAN can turn an insulating oxide or halide with moments into a metal.", "r²SCAN can give a metal moments that are too large, or that the real one lacks, and can choose the wrong order."], "caution": "Some of these results are doubtful; see the notes after them.", "structure": {"cell": {"a": 9.786, "c": 3.083}, "sites": [["Ag", "2c", "1/3", "2/3", 0], ["Ag", "3f", 0.2782, 0, 0], ["Mg", "3g", 0.6592, 0, 0.5], ["F", "3f", 0.5319, 0, 0], ["F", "3f", 0.7946, 0, 0], ["F", "6k", 0.213, 0.4459, 0.5]], "relaxed_in": "r²SCAN", "starting_structure": "a calculated one from the Alexandria database"}, "values": {"sites": {"Ag1": {"Vzz_1e21_V_per_m2": 3.57, "asymmetry": 0.0}, "Ag2": {"Vzz_1e21_V_per_m2": 7.73, "asymmetry": 0.58}, "Mg": {"Vzz_1e21_V_per_m2": 0.93, "asymmetry": 0.26, "Vzz_axis": "at right angles to c", "isotope": "25Mg", "quadrupole_coupling_size_MHz": 4.47, "highest_NQR_line_MHz": 1.32}, "F1": {"Vzz_1e21_V_per_m2": -2.09, "asymmetry": 0.33}, "F2": {"Vzz_1e21_V_per_m2": -2.6, "asymmetry": 0.81}, "F3": {"Vzz_1e21_V_per_m2": 4.66, "asymmetry": 0.1}}}, "ground_state": {"method": "r²SCAN", "program": "dft", "energy_above_hull_meV_per_atom": 33, "magnetic_order": "ferromagnetic", "kind_of_order_is_decided_in_this_method": false}, "notes_on_the_results": {"notes": ["At Ag1, Ag2, F1, F2 and F3, a coarser mesh of k-points may change the gradient by up to a quarter, or by 0.04 × 10²¹ V/m² where it is small.", "Where the asymmetry is near 1, Vzz's sign and axis say little.", "The remaining notes are on the crystal's structure and ground state.", "The magnetic order is undecided, since the lowest states are too close to rank with confidence."]}, "run_times": {"this_property": ["r²SCAN single point with electric field gradients, 2 runs (20 atoms, spin-polarised): 53 s (400 k-points) and 1.7 min (1,029 k-points) on 16 vCPUs (AMD EPYC)."]}}